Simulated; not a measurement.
{"material": "amorphous Sn₇₁Si₂₉ oxide", "family": "amorphous oxide semiconductors", "design": {"base": "Sn", "second": "Si", "second_percent": 29, "third": null, "third_percent": 0, "fourth": null, "fourth_percent": 0}, "nominal_atomic_percent": {"O": 66.67, "Si": 9.67, "Sn": 23.67}, "method": "One cell of this glass, which learned potentials quenched from the melt and DFT then relaxed. One cell's values scatter about the glass's. Springs kept the hot anions from pairing. So fast a quench leaves more disorder than a real glass has, and the composition may really crystallise or unmix. VASP then calculated the cells in r²SCAN+rVV10 at one k-point, without spin. A cell counts as relaxed if no force is over 0.15 eV/Å. A learned potential proposes how the ions follow a strain or a field, and directions in which it slides are pinned. That can leave one cell's modulus a fifth too high. The moduli are Voigt's averages, an upper bound. Neighbours are counted within 1.32 times the cation's usual distance to its three nearest anions, and their means are over the cations. The mean bond length averages each kind of bond's median. The formation energy is from the elements' crystals and molecules, whose runs had their own cutoff and k-meshes, with no correction. The electrons' responses are plain r²SCAN's. The spectrum is of independent electrons on a finer mesh, with the empty bands raised by HSE06's shift. Tauc's line is fitted where α is 30,000 to 200,000 per cm, and no gap is given where it ends well below the cells' lowest transitions. The index is at 633 nm, from ε∞ in a finite field, with that spectrum's dispersion.", "check_against_measurements": {"summary": "Against measurements on dense films and bulk glasses of oxides and oxynitrides, this method's mean error, and its root-mean-square error in a change, were: density 1% low and 5% (45 cases); Young's modulus 18% low and 21% (29 cases); index 1% high and 3% (34 cases); dielectric constant κ 3% low and 37% (76 cases); Tauc gap 13% low and 23% (31 cases, and 1 with no value). Over amorphous materials of all sorts, they were 1% high and 2% for 50 bond lengths, and 1% high and 13% for 53 coordination numbers. No formation energy or thermal conductivity was compared.", "properties": {"density": {"bar": "met", "least_change_taken_as_resolved": "12%"}, "Young's modulus": {"bar": "missed, with an error in a change of 21% (23% among films), against a bar of 11% and 64% for predicting no change", "least_change_taken_as_resolved": "26%"}, "refractive index": {"bar": "missed, with an error in a change of 4.1% among films, against a bar of 3.5% and 19% for predicting no change", "least_change_taken_as_resolved": "7%"}, "dielectric constant κ": {"bar": "missed, with an error in a change of 37% (45% among films), against a bar of 15% and 90% for predicting no change", "least_change_taken_as_resolved": "57%"}, "mean bond length": {"bar": "missed, with an error in a change of 2.7% among films, against a bar of 2% and 22% for predicting no change", "least_change_taken_as_resolved": "4%"}, "mean coordination number": {"bar": "missed, with an error in a change of 13% (15% among films), against a bar of 10% and 69% for predicting no change", "least_change_taken_as_resolved": "17%"}}}, "atoms_in_the_cell": {"O": 68, "Si": 10, "Sn": 24}, "density_g_per_cm3": 5.244, "youngs_modulus_gpa": 93.467, "mean_coordination": 5.147, "mean_bond_length_angstrom": 1.956, "formation_energy_ev_per_atom": -2.034, "bulk_modulus_gpa": 63.072, "shear_modulus_gpa": 37.297, "failures": [], "structure_from_the_learned_potential": {"cubic_cell_side_angstrom": 11.022, "positions_angstrom": {"O": [[9.879, 9.539, 10.514], [6.553, 4.565, 1.674], [9.947, 7.57, 7.972], [10.444, 4.768, 9.83], [3.069, 10.941, 2.235], [0.193, 7.414, 5.42], [8.606, 2.901, 9.268], [4.92, 8.826, 6.284], [10.721, 1.467, 5.658], [2.576, 8.094, 7.548], [6.122, 2.654, 10.305], [9.212, 5.938, 1.552], [1.105, 8.814, 9.629], [6.53, 3.33, 7.849], [7.485, 8.926, 7.432], [1.355, 7.607, 2.78], [7.193, 5.031, 9.76], [6.55, 6.391, 3.828], [6.619, 4.885, 5.841], [3.767, 10.218, 8.273], [9.373, 10.709, 7.932], [3.784, 0.657, 5.93], [7.927, 7.681, 10.459], [2.216, 2.651, 6.663], [10.186, 1.164, 10.409], [7.796, 9.757, 1.69], [3.238, 9.489, 0.19], [1.159, 5.605, 8.009], [4.731, 5.236, 7.665], [0.064, 7.365, 0.494], [7.972, 0.748, 4.52], [9.817, 3.197, 0.991], [4.325, 7.552, 3.156], [0.788, 9.846, 1.142], [1.325, 2.141, 0.781], [9.425, 4.556, 7.376], [9.845, 8.22, 2.742], [0.005, 2.667, 8.264], [10.024, 0.729, 1.789], [1.301, 5.045, 1.053], [4.136, 3.889, 1.441], [10.911, 5.814, 3.172], [3.121, 6.443, 5.573], [7.433, 10.231, 9.989], [5.436, 10.351, 1.165], [7.552, 8.94, 4.741], [8.3, 4.222, 3.909], [4.724, 3.101, 6.005], [5.466, 10.285, 3.91], [8.762, 6.379, 5.354], [2.634, 2.265, 3.772], [1.641, 0.472, 9.331], [6.44, 0.36, 7.118], [2.931, 6.581, 9.658], [5.967, 7.02, 1.045], [2.973, 5.112, 3.243], [0.388, 3.197, 3.221], [2.971, 9.697, 4.448], [0.668, 4.798, 5.466], [2.635, 3.887, 9.738], [0.656, 10.816, 3.904], [1.1, 10.563, 6.63], [4.083, 1.892, 8.314], [3.979, 1.228, 0.18], [5.259, 8.566, 9.579], [7.406, 1.409, 1.352], [9.82, 9.926, 5.478], [5.395, 1.651, 2.924]], "Si": [[0.102, 10.943, 5.38], [3.916, 10.762, 0.835], [7.581, 5.425, 4.712], [10.645, 6.986, 2.03], [5.619, 4.167, 6.853], [0.3, 8.909, 10.983], [10.719, 1.844, 0.834], [7.092, 3.472, 9.331], [9.885, 3.74, 8.704], [3.718, 2.089, 6.782]], "Sn": [[2.969, 9.712, 6.449], [4.899, 5.748, 2.429], [8.816, 8.809, 8.924], [1.048, 2.857, 5.112], [3.919, 0.661, 3.925], [5.735, 9.785, 8.023], [1.317, 5.303, 10.118], [3.014, 6.125, 7.518], [7.567, 5.919, 0.399], [10.935, 0.736, 8.498], [6.968, 0.187, 2.93], [5.6, 8.307, 4.467], [10.553, 6.062, 6.858], [1.645, 6.249, 4.307], [9.771, 4.225, 2.628], [3.072, 8.619, 9.469], [1.685, 9.548, 2.84], [2.763, 1.993, 9.782], [7.977, 10.634, 6.147], [8.718, 0.048, 0.391], [2.194, 3.568, 2.079], [9.426, 8.121, 4.637], [6.443, 8.868, 0.243], [5.765, 2.686, 1.182]]}}, "structure_relaxed_by_dft": {"cubic_cell_side_angstrom": 11.013, "positions_angstrom": {"O": [[9.848, 9.511, 10.52], [6.572, 4.545, 1.654], [9.931, 7.549, 7.95], [10.419, 4.794, 9.821], [3.071, 10.946, 2.243], [0.195, 7.412, 5.407], [8.603, 2.888, 9.255], [4.923, 8.825, 6.297], [10.694, 1.463, 5.68], [2.562, 8.096, 7.546], [6.114, 2.646, 10.278], [9.219, 5.941, 1.529], [1.093, 8.851, 9.608], [6.535, 3.32, 7.813], [7.475, 8.912, 7.425], [1.351, 7.604, 2.772], [7.187, 5.025, 9.721], [6.544, 6.38, 3.802], [6.588, 4.882, 5.806], [3.77, 10.225, 8.278], [9.369, 10.699, 7.939], [3.784, 0.651, 5.933], [7.911, 7.665, 10.426], [2.184, 2.61, 6.668], [10.181, 1.137, 10.4], [7.786, 9.729, 1.686], [3.229, 9.481, 0.208], [1.16, 5.604, 8.001], [4.723, 5.229, 7.663], [0.094, 7.357, 0.483], [7.954, 0.747, 4.516], [9.804, 3.183, 0.982], [4.317, 7.554, 3.134], [0.78, 9.847, 1.151], [1.322, 2.131, 0.784], [9.437, 4.526, 7.353], [9.838, 8.221, 2.729], [0.034, 2.663, 8.306], [10.003, 0.712, 1.8], [1.277, 5.024, 1.064], [4.137, 3.884, 1.43], [10.9, 5.814, 3.176], [3.133, 6.459, 5.574], [7.4, 10.226, 9.967], [5.429, 10.341, 1.166], [7.535, 8.924, 4.734], [8.304, 4.213, 3.891], [4.69, 3.1, 6.0], [5.459, 10.278, 3.903], [8.751, 6.369, 5.343], [2.631, 2.262, 3.781], [1.664, 0.47, 9.337], [6.434, 0.37, 7.113], [2.924, 6.599, 9.679], [5.962, 6.996, 1.023], [2.984, 5.109, 3.244], [0.377, 3.185, 3.22], [2.971, 9.66, 4.45], [0.692, 4.79, 5.462], [2.629, 3.919, 9.747], [0.663, 10.807, 3.916], [1.1, 10.559, 6.643], [4.073, 1.902, 8.325], [3.982, 1.245, 0.191], [5.241, 8.554, 9.583], [7.398, 1.399, 1.336], [9.809, 9.908, 5.483], [5.398, 1.66, 2.921]], "Si": [[0.096, 10.93, 5.391], [3.911, 10.764, 0.839], [7.574, 5.412, 4.694], [10.665, 6.991, 2.028], [5.606, 4.162, 6.834], [0.296, 8.914, 10.974], [10.706, 1.823, 0.842], [7.087, 3.459, 9.3], [9.885, 3.735, 8.705], [3.7, 2.081, 6.792]], "Sn": [[2.976, 9.71, 6.45], [4.919, 5.752, 2.415], [8.814, 8.793, 8.91], [1.034, 2.842, 5.107], [3.93, 0.675, 3.928], [5.744, 9.792, 8.046], [1.303, 5.334, 10.123], [3.014, 6.132, 7.525], [7.579, 5.904, 0.369], [10.952, 0.72, 8.491], [6.966, 0.182, 2.92], [5.577, 8.302, 4.469], [10.548, 6.048, 6.837], [1.654, 6.247, 4.305], [9.774, 4.233, 2.604], [3.061, 8.633, 9.466], [1.694, 9.547, 2.842], [2.747, 2.02, 9.791], [7.969, 10.623, 6.144], [8.701, 0.043, 0.383], [2.197, 3.559, 2.084], [9.413, 8.114, 4.622], [6.432, 8.854, 0.242], [5.763, 2.678, 1.167]]}}, "run_times": ["melt and quench on the learned potential PET-MAD-S 1.6 (with VASP's single points, to correct its pressure), 5 runs (99 to 102 atoms): 1,942 to 4,759 s each on 16 vCPUs (AMD EPYC, Intel Xeon).", "r²SCAN+rVV10 relaxation in VASP, 6 runs (99 to 102 atoms): 303 to 902 s each on 16 vCPUs (AMD EPYC, Intel Xeon).", "r²SCAN response to a field in VASP, 4 runs (99 to 102 atoms): 1,255 to 2,416 s each on 16 vCPUs (AMD EPYC, Intel Xeon).", "r²SCAN+rVV10 force constants in VASP, 4 runs (99 to 102 atoms): 574 to 754 s each on 16 vCPUs (AMD EPYC, Intel Xeon).", "r²SCAN+rVV10 elastic constants in VASP, 6 runs (99 to 102 atoms): 1,011 to 1,535 s each on 16 vCPUs (AMD EPYC, Intel Xeon).", "HSE06 levels in VASP, 4 runs (99 to 102 atoms): 182 to 277 s each on 16 vCPUs (AMD EPYC, Intel Xeon).", "r²SCAN optical spectrum in VASP, 4 runs (99 to 102 atoms): 1,089 to 2,707 s each on 16 vCPUs (AMD EPYC, Intel Xeon).", "melt and quench on the learned potential PET-MAD-S 1.6 (102 atoms): 3,179 s on 16 vCPUs (AMD EPYC)."]}